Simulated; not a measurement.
{"formula": "Zr3NbC4", "space_group": "R-3m", "property": "shifts of the vibrations at Γ with pressure", "method": {"name": "harmonic modes at Γ, from force constants by perturbation theory in r²SCAN, in cells with 2% less and more volume, with the shape and atoms relaxed", "program": "The DFT code, with our own scripts for the modes and their slopes", "known_error": "In our only test on a metal, Sb, the slope was nearly twice the measured one, while in 14 insulators without moments, half of 62 measured slopes, all under 10 cm⁻¹ per GPa, were met within 0.4."}, "notes": ["A Grüneisen parameter is −d ln ν/d ln V, and a slope is that times the frequency over the bulk modulus, both at zero pressure and 0 K.", "In our tests, two codes' Grüneisen parameters differed by up to 0.15 for lines above 170 cm⁻¹, and mostly by up to 0.4 for those from 90 to 150, and none under 90 was compared. For a line near 90 cm⁻¹ that pressure softens fast, they were −5.9 and −4.4.", "In our tests on 20 non-magnetic metals in r²SCAN, 1.5 times the k-points along each axis changed the highest line's Grüneisen parameter by 3% or less in 18, and by 10 and 14% in the other two.", "The k-points can move a metal's low modes far: in our tests a denser mesh raised one by half in one metal, and made a large imaginary one real in another."], "caution": "Some of these results are doubtful; see the notes after them.", "structure": {"cell": {"a": 3.286, "c": 32.248}, "sites": [["Zr", "3a", 0, 0, 0], ["Zr", "6c", 0, 0, 0.2487], ["Nb", "3b", 0, 0, 0.5], ["C", "6c", 0, 0, 0.1277], ["C", "6c", 0, 0, 0.3759]], "relaxed_in": "r²SCAN", "starting_structure": "a calculated one from the Materials Project"}, "values": {"highest_mode_slope_cm-1_per_GPa": 3.1, "highest_mode_gruneisen_parameter": 1.14, "least_gruneisen_parameter_of_modes_from_50_cm-1": 1.14, "modes": [{"frequency_cm-1": 113, "symmetry": "Eu", "allowed_in": "infrared", "gruneisen_parameter": 3.2, "slope_cm-1_per_GPa": 1.4, "kinetic_energy_and_motion": "Nb 65%, Zr 34%"}, {"frequency_cm-1": 133, "symmetry": "Eg", "allowed_in": "Raman", "gruneisen_parameter": 2.0, "slope_cm-1_per_GPa": 1.1, "kinetic_energy_and_motion": "Zr 97%"}, {"frequency_cm-1": 173, "symmetry": "Eu", "allowed_in": "infrared", "gruneisen_parameter": 2.34, "slope_cm-1_per_GPa": 1.6, "kinetic_energy_and_motion": "Zr 89%"}, {"frequency_cm-1": 204, "symmetry": "A2u", "allowed_in": "infrared", "gruneisen_parameter": 1.58, "slope_cm-1_per_GPa": 1.3, "kinetic_energy_and_motion": "Nb 54%, Zr 44%"}, {"frequency_cm-1": 219, "symmetry": "A1g", "allowed_in": "Raman", "gruneisen_parameter": 1.32, "slope_cm-1_per_GPa": 1.1, "kinetic_energy_and_motion": "Zr 98%"}, {"frequency_cm-1": 328, "symmetry": "A2u", "allowed_in": "infrared", "gruneisen_parameter": 1.31, "slope_cm-1_per_GPa": 1.7, "kinetic_energy_and_motion": "Zr 83%, Nb 16%"}, {"frequency_cm-1": 452, "symmetry": "Eu", "allowed_in": "infrared", "gruneisen_parameter": 2.01, "slope_cm-1_per_GPa": 3.6, "kinetic_energy_and_motion": "C 94%; stretches Nb–C and Zr–C"}, {"frequency_cm-1": 472, "symmetry": "Eu", "allowed_in": "infrared", "gruneisen_parameter": 1.8, "slope_cm-1_per_GPa": 3.4, "kinetic_energy_and_motion": "C 91%; stretches Zr–C"}, {"frequency_cm-1": 482, "symmetry": "A2u", "allowed_in": "infrared", "gruneisen_parameter": 1.83, "slope_cm-1_per_GPa": 3.5, "kinetic_energy_and_motion": "C 88%; stretches Zr–C"}, {"frequency_cm-1": 494, "symmetry": "Eg", "allowed_in": "Raman", "gruneisen_parameter": 1.64, "slope_cm-1_per_GPa": 3.2, "kinetic_energy_and_motion": "C 97%; stretches Zr–C"}, {"frequency_cm-1": 540, "symmetry": "Eg", "allowed_in": "Raman", "gruneisen_parameter": 1.52, "slope_cm-1_per_GPa": 3.3, "kinetic_energy_and_motion": "C 100%; stretches Zr–C"}, {"frequency_cm-1": 560, "symmetry": "A2u", "allowed_in": "infrared", "gruneisen_parameter": 1.43, "slope_cm-1_per_GPa": 3.2, "kinetic_energy_and_motion": "C 97%; stretches Zr–C"}, {"frequency_cm-1": 584, "symmetry": "A1g", "allowed_in": "Raman", "gruneisen_parameter": 1.3, "slope_cm-1_per_GPa": 3.0, "kinetic_energy_and_motion": "C 98%; stretches Zr–C"}, {"frequency_cm-1": 685, "symmetry": "A1g", "allowed_in": "Raman", "gruneisen_parameter": 1.14, "slope_cm-1_per_GPa": 3.1, "kinetic_energy_and_motion": "C 100%; stretches Zr–C"}], "bulk_modulus_GPa": 250, "percent_change_of_axes_for_1_percent_of_volume": {"a": 0.34, "c": 0.33}}, "ground_state": {"method": "r²SCAN", "program": "dft", "energy_above_hull_meV_per_atom": 7, "magnetic_order": "none"}, "notes_on_the_results": {"notes": ["If it's really a metal, free electrons largely hide the infrared lines.", "A separate calculation of its harmonic spectrum, by frozen waves, found no imaginary mode at its own wavevectors."]}, "run_times": {"this_property": ["r²SCAN relaxation in a fixed cell, 3 runs (8 atoms, 1,024 k-points, 3 steps): 10 to 11 s each on 4 vCPUs, summing to 32 s.", "r²SCAN relaxation in a fixed cell, 2 runs (8 atoms, 1,024 k-points): 8 s (2 steps) and 12 s (1 step) on 16 vCPUs (Intel Xeon).", "r²SCAN DFPT Γ-point phonons with their ground state, 3 runs (8 atoms, 1,024 k-points): 14 to 21 min each on 16 vCPUs (Intel Xeon), summing to 51 min.", "Together these used 14 vCPU-hours."]}}